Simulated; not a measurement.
{"formula": "AsTe3", "space_group": "Cmmm", "property": "Bader charges", "method": {"name": "r²SCAN+rVV10, with Bader's analysis of the density", "program": "our DFT code", "known_error": "In our tests on over 100 crystals, our DFT code's and VASP's mean charges of an element differed by 0.01 e in the median, and by about 0.3 e at most, in perchlorates, where our DFT code's match a calculation with all the electrons."}, "notes": ["Sites are numbered by element in the order of the structure's list, and are given only where an element's atoms differ by 0.05 e or more.", "A Bader charge is not an oxidation state: in a salt it's usually smaller, and in an alloy it also counts how the atoms share the space.", "Our own script averages the atoms' charges, and gives any maximum of the density on a bond between two like atoms of a non-metal or metalloid to those atoms.", "Electrons between the atoms, as in an electride, count as an atom's unless the density has a maximum there.", "The values leave out spin–orbit coupling."], "structure": {"cell": {"a": 6.117, "b": 8.798, "c": 4.24}, "sites": [["As", "2a", 0, 0, 0], ["Te", "2b", 0.5, 0, 0], ["Te", "4j", 0, 0.2319, 0.5]], "relaxed_in": "r²SCAN+rVV10", "starting_structure": "a calculated one from the Alexandria database"}, "values": {"mean_charges_e": {"As": -0.04, "Te": 0.01}, "charges_of_unlike_sites_e": {"Te1": -0.03, "Te2": 0.04}, "mean_basin_volumes_Å3": {"As": 23.5, "Te": 30.2}}, "ground_state": {"method": "r²SCAN+rVV10", "program": "our DFT code", "energy_above_hull_meV_per_atom": 112, "magnetic_order": "none"}, "run_times": {"this_property": ["Our DFT code, r²SCAN+rVV10 single point with Bader charges (4 atoms, 1,936 k-points): 12 s on 16 vCPUs (AMD EPYC)."]}}